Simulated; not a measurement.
{"defect": "interstitial O", "place": "2.5 Å inside the electrode from interface 1", "stack": "amorphous HfO₂ between TiN(111) electrodes with 5.2 more O per nm²", "series": ["Interstitial O, in a stack of amorphous HfO₂ between TiN(111) electrodes with 5.2 more O per nm², by its depth", "Interstitial O inside the electrode, for amorphous HfO₂ between electrodes, by the electrode"], "model": "The clean cell has 276 atoms and an area of 116 Å², with sides of 10.8 and 10.8 Å. It repeats the electrode and the oxide with no vacuum, so it's a shorted capacitor with two interfaces, whose outer planes of metal are 18.9 Å apart. The electrode is 7 atomic planes of rock-salt TiN(111), ending in Ti. It has r²SCAN's lattice. The oxide has 6 O atoms beyond its formula for each interface. So thin a glass lies partly in layers along the electrodes. The Ti-ended electrode has taken more than the further oxygen, and has left three or four neutral O vacancies through the film, so this oxide is reduced, and most of its inner sites lie near one. The learned potential PET-MAD melted the oxide and cooled it over 19 ps to its bulk's density, with springs that kept the electrode whole and the layers from mixing. r²SCAN took one such stack, tried 56 local disturbances on it (none of the last round lowered it by over 0.06 eV), and relaxed its atoms and period. It is one model, and a real interface has many structures. A barrier comes from a straight line through the oxide's inner potentials, extended towards the metal, though in a glass they can bend. ", "method": "Plane-wave PAW DFT, with waves that fade out about a cutoff of 510 eV and end at 561, a shifted 2×2×1 k-mesh and 0.2 eV of Gaussian smearing, extrapolated to none. The meta-GGA r²SCAN relaxed all the atoms. The screened hybrid HSE06, the meta-GGA LAK and the GGA PBEsol are single points on its structures. Each functional's last run had a search for lower electronic states, and a free spin unless a note says otherwise. A hybrid gives the oxide the widest gap of these, and is the least suited to the metal. The learned potential PET-MAD tried it in 14 voids of this region, and relaxed 26 more starts around the best. r²SCAN relaxed 4 of the resulting forms. Before r²SCAN's lowest form was chosen, another learned potential relaxed 64 distortions of the best so far, which gave no new form to try. The lattice is the clean stack's. Every formation energy includes r²SCAN's step to a 4×4×1 mesh, which is −0.07 eV. The oxide's band edges are its bulk's in the same functional, lined up by the potential at its inner atoms. A glass's lie in the tails of its bands. The cell is neutral, so any charge on the defect comes from the electrodes, whose Fermi level sets it. Every value is for this cell's 8.6 × 10¹³ defects per cm², with no correction to a lone defect. Inside the oxide that density favours smaller charges, lowers a positive defect's levels and raises a negative one's. No value has vibrations or temperature.", "known_errors": "Against 10 measured barriers for electrons, in stacks with stoichiometric interfaces, HSE06 was 1.34 eV off on average (42% of their size), mostly too low. That failed our check, as it did no better between like cases than predicting no change. Against 8 measured barriers for electrons, in stacks with oxidised interfaces, HSE06 was 0.80 eV off on average (25% of their size), mostly too low. That failed our check, as it did no better between like cases than predicting no change. A defect's shift of the barrier had the measured sign in 9 of 9 cases in HSE06, as a median over sites, though 7 of those medians were under 0.1 eV. No formation energy or size of a shift was checked. Where this model's barriers differ from a real gate's, a defect inside the oxide can take another charge there, and its energy differs by about its charge times that. In r²SCAN, doubling the cell's area (at one k-point) lowered the formation energies of charged defects inside the oxide by 0.07 to 0.21 eV in HfO₂ (four cases, averaging 3.5% of their mean size) and by 0.4 to 0.5 eV in SiO₂ (three, 23%). It moved two in amorphous Al₂O₃ by −0.1 and +0.7 eV, the second of which had rebuilt the small cell's glass, and two at an interface by up to 0.06 eV. A harder search, from other random starts, agreed within 0.02 eV in 22 of 23 sampled cases, and lowered one O vacancy in a glass by 1.4 eV (23%). Both used only PET-MAD. Further starts from another learned potential lowered 5 of 50 cases by over 0.1 eV, by a median of 0.4 eV (19%) and up to 4.8, and the method says whether this case had those. No search annealed, so a lower form can still be missed, above all in a glass.", "notes": ["It's only metastable here: a relaxation in which the atom left this region gave a lower formation energy, of about −4.05 eV in r²SCAN.", "In r²SCAN the bonding also changed over 5 Å from the defect (5 bonds), which is particular to this model, and the bands' shifts include that dipole.", "In PBEsol the oxide's inner atoms hold a little charge at the Fermi level, in the tails of the electrode's states or in states of their own.", "The clean oxide has filled states of its own in its gap, 0.7 and 1.3 eV under the Fermi level in r²SCAN.", "With a free spin HSE06 makes a false magnet of this electrode (0.12 μB on its average atom), so its values here have no spin."], "conventions": "A formation energy exchanges atoms with O₂ molecules. Edges and peaks count from the Fermi level, and the near atoms' places from the defect, with z rising through the oxide from interface 1 to 2. The barrier runs from the Fermi level to the oxide's conduction edge. The bands' shift fades towards a far electrode because the two are shorted. The barrier's shift follows that of the bands back to the nearer interface, and a positive one raises the electrode's effective work function.", "formation_energy_eV": {"HSE06": 1.0, "LAK": 1.39, "r²SCAN": 1.09, "PBEsol": 1.11}, "electron_barrier_of_the_clean_interface_eV": {"HSE06": 0.58, "LAK": 0.39, "r²SCAN": 0.41, "PBEsol": 0.34}, "shift_of_that_barrier_eV": {"HSE06": -0.02, "LAK": -0.03, "r²SCAN": -0.03, "PBEsol": -0.04}, "agreement_of_the_functionals": {"formation_energy": "the same sign in all, with a spread of 0.39 eV, or 34% of its mean size", "shift_of_the_barrier": "within 0.02 eV of zero in some, with a spread of 0.02 eV"}, "relaxed_structure": {"r²SCAN": {"bonds_angstrom": {"O277": {"Ti68": 1.88, "Ti71": 1.88, "Ti67": 1.89, "Ti39": 2.08}}, "new_bonds_between_host_atoms_angstrom": {"O166–Hf252": 2.4, "O170–Hf178": 2.68, "Hf171–O235": 2.5}, "broken_bonds_angstrom": {"Ti68–N84": 2.93, "Ti71–N84": 3.01, "Ti93–O220": 2.9, "Ti97–O265": 2.77, "Ti100–O265": 2.81, "Hf171–O217": 3.02}, "largest_move_of_a_host_atom_angstrom": {"within 5 Å": 0.9, "beyond": 0.61}, "near_atoms_angstrom": {"O277": [0.0, 0.0, 0.0], "Ti68": [-0.58, 1.79, 0.11], "Ti71": [1.76, -0.65, 0.11], "Ti67": [-1.37, -1.26, 0.3], "Ti39": [-0.07, -0.05, -2.07], "N56": [1.31, 1.29, -1.27], "N84": [-0.32, -0.21, 2.23], "N52": [-1.89, 0.5, -1.17], "N55": [0.42, -1.89, -1.2], "Ti101": [1.17, 1.19, 2.54], "N85": [0.72, 2.78, 1.29], "N88": [2.77, 0.64, 1.34], "Ti100": [0.45, -1.88, 2.52], "Ti97": [-1.92, 0.58, 2.65], "N87": [2.05, -2.24, 1.36], "Ti72": [2.4, 2.32, 0.08], "N81": [-2.18, 2.14, 1.4]}}}, "electrons": {"HSE06": {"oxide_edges_nearest_the_defect_in_the_clean_stack_eV": {"valence": -4.97, "conduction": 0.58}, "bader_charges": {"O277": -1.25, "Ti68": 1.89, "Ti71": 1.87, "Ti67": 1.9, "Ti39": 1.97}, "their_changes_from_the_clean_stack": {"Ti68": 0.02, "Ti71": 0.02, "Ti67": 0.06, "Ti39": 0.09}, "shift_of_the_oxide's_bands_eV_by_distance_from_that_interface": {"4 Å": 0.06, "7 Å": 0.01, "9 Å": 0.02, "12 Å": 0.03, "15 Å": 0.05}}, "LAK": {"oxide_edges_nearest_the_defect_in_the_clean_stack_eV": {"valence": -4.19, "conduction": 0.39}, "bader_charges": {"O277": -1.23, "Ti68": 1.9, "Ti71": 1.89, "Ti67": 1.91, "Ti39": 1.97}, "their_changes_from_the_clean_stack": {"Ti68": 0.01, "Ti71": 0.01, "Ti67": 0.05, "Ti39": 0.07}, "spin_on_the_near_atoms_muB": 0.0, "shift_of_the_oxide's_bands_eV_by_distance_from_that_interface": {"4 Å": 0.05, "7 Å": 0.0, "9 Å": 0.01, "12 Å": 0.02, "15 Å": 0.04}}, "r²SCAN": {"oxide_edges_nearest_the_defect_in_the_clean_stack_eV": {"valence": -4.04, "conduction": 0.41}, "bader_charges": {"O277": -1.21, "Ti68": 1.84, "Ti71": 1.82, "Ti67": 1.85, "Ti39": 1.91}, "their_changes_from_the_clean_stack": {"Ti68": 0.01, "Ti71": 0.01, "Ti67": 0.05, "Ti39": 0.08}, "spin_on_the_near_atoms_muB": 0.0, "shift_of_the_oxide's_bands_eV_by_distance_from_that_interface": {"4 Å": 0.04, "7 Å": -0.01, "9 Å": 0.01, "12 Å": 0.02, "15 Å": 0.04}}, "PBEsol": {"oxide_edges_nearest_the_defect_in_the_clean_stack_eV": {"valence": -3.56, "conduction": 0.34}, "bader_charges": {"O277": -1.16, "Ti68": 1.74, "Ti71": 1.73, "Ti67": 1.75, "Ti39": 1.8}, "their_changes_from_the_clean_stack": {"Ti68": 0.02, "Ti71": 0.01, "Ti67": 0.06, "Ti39": 0.08}, "spin_on_the_near_atoms_muB": 0.0, "shift_of_the_oxide's_bands_eV_by_distance_from_that_interface": {"4 Å": 0.01, "7 Å": -0.02, "9 Å": 0.0, "12 Å": 0.01, "15 Å": 0.03}}}, "run_times": ["survey of an interstitial's places with the learned potential PET-MAD (277 atoms): 209 s on 16 vCPUs (Intel Xeon).", "search of the defect's forms with the learned potential PET-MAD (277 atoms): 261 s on 16 vCPUs (Intel Xeon).", "relaxation with r²SCAN, 6 runs (276 to 277 atoms): 134 to 883 s each on 16 vCPUs (AMD EPYC).", "single point with r²SCAN, 4 runs (276 to 277 atoms): 274 to 1,131 s each on 32 vCPUs (AMD EPYC).", "relaxations with a learned potential, and not DFT (277 atoms): 14 s on one shared H100.", "single point with HSE06, 3 runs (276 to 277 atoms): 90 to 1,919 s each on one H200.", "single point with LAK, 2 runs (276 to 277 atoms): 884 to 1,078 s each on 32 vCPUs (AMD EPYC).", "single point with PBEsol, 2 runs (276 to 277 atoms): 412 to 695 s each on 32 vCPUs (AMD EPYC)."]}